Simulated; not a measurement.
{"formula": "C4H8Br2CuN2O4", "space_group": "C2/c", "property": "band gap and magnetic moments under pressure", "method": {"name": "r²SCAN+rVV10, from cells of slightly less and more volume with the shape and atoms relaxed, at 0 K", "program": "dft", "known_error": "In our tests of r²SCAN on nine mostly stiff crystals without moments, the gap's dE/d ln V was on average 1.0 eV from the measured one and its dE/dP 7 meV per GPa, though a soft crystal's error per GPa can be many times that, and those tests say nothing of a magnet's slopes."}, "notes": ["Its molecules, chains or layers are only weakly bound to one another, so the modulus, and any slope per GPa, is rough.", "The remaining notes are on the crystal's structure and ground state.", "Without a U, the gap in r²SCAN+rVV10 of a compound with moments on an open d shell can be several times too narrow.", "r²SCAN+rVV10 can choose the wrong magnetic order, or give one to a crystal that really has none."], "caution": "Some of these results are doubtful; see the notes after them.", "structure": {"cell": {"a": 17.216, "b": 5.637, "c": 10.611, "beta": 115.74}, "sites": [["N", "8f", 0.0863, 0.0409, 0.5424], ["H", "8f", 0.0505, 0.3445, 0.4185], ["H", "8f", 0.1085, 0.2708, 0.1576], ["H", "8f", 0.2056, 0.3778, 0.6028], ["H", "8f", 0.2294, 0.0375, 0.7702], ["Cu", "4c", 0.25, 0.25, 0], ["C", "8f", 0.0267, 0.1926, 0.4539], ["C", "8f", 0.0593, 0.1518, 0.088], ["O", "8f", 0.1685, 0.079, 0.5844], ["O", "8f", 0.2295, 0.4615, 0.1302], ["Br", "8f", 0.1138, 0.3575, 0.8188]], "relaxed_in": "r²SCAN+rVV10", "starting_structure": "a measured one from the Crystallography Open Database"}, "values": {"gap_slope_with_pressure_meV_per_GPa": -14.1, "gap_slope_with_log_volume_eV": 0.31, "least_direct_gap_slope_with_log_volume_eV": 0.3, "log_moment_slope_with_log_volume": 0.1, "hydrostatic_bulk_modulus_GPa": 21.9}, "ground_state": {"method": "r²SCAN+rVV10", "program": "dft", "energy_above_hull_meV_per_atom": 340, "band_gap_eV": 1.37, "magnetic_order": "antiferromagnetic"}, "notes_on_the_results": {"notes": ["With 2% less and more volume (steps of 0.02 in ln V), and the shape and atoms relaxed, in the same magnetic order, the pressure changes by +0.47 and −0.41 GPa, which is a bulk modulus of 21.9 GPa. Each 1% of volume changes a by 0.30%, b by 0.20% and c by 0.54%, and the angles too.", "The r²SCAN+rVV10 gap changes by −7 meV when squeezed and by +5 meV when stretched, so dE/d ln V is 0.31 eV and dE/dP is −14.1 meV per GPa.", "The gap stays direct, so the least direct gap has nearly the same slope.", "The integral of the spin density's size, which is 0.05 μB per atom, changes by −0.19% when squeezed and by +0.19% when stretched, so d ln m/d ln V is 0.10.", "A slope of under 1 eV in the volume is within the method's error, so even its sign is unsure."]}, "run_times": {"this_property": ["r²SCAN+rVV10 relaxation in a fixed cell, 9 runs (84 atoms, 48 k-points, spin-polarised): from 76 s (2 steps) to 3.6 min (7 steps) on 16 vCPUs (Intel Xeon), summing to 21 min.", "r²SCAN+rVV10 single point with band energies, 3 runs (84 atoms, 48 k-points, bands at 40 k-points, spin-polarised): 79 s to 2.9 min each on 16 vCPUs (Intel Xeon), summing to 5.7 min.", "Together these used 7.0 vCPU-hours."]}}